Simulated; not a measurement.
{"formula": "Mg2PuOsO8", "space_group": "Cmmm", "property": "relaxed structure and formation energy", "method": {"name": "r²SCAN", "program": "dft", "known_error": "On compounds of Pa to Cm in our tests, with or without rVV10, it missed over 50 measured formation enthalpies by 0.07 to 0.08 eV per atom and 147 volumes by 2.2% on average."}, "notes": ["A learned potential took the relaxation's first steps, and DFT finished it. No distortion of lower symmetry was looked for, except any that an order of spins or orbitals brings, so the crystal may be unstable against one.", "The hull is built from a list of measured and predicted phases of these elements, in the same method. Most of those were relaxed by a learned potential and then loosely by DFT, which in a few left the potential's cell as it was.", "In our tests the cohesive energies of 22 transition metals missed by 0.4 eV per atom on average, and a compound carries its elements' errors in proportion.", "In our tests the cohesive energies of Th to Cm missed by up to 1 eV per atom.", "The density takes Pu's mass number as 244.", "A label such as O1 counts that element's sites, in the structure's order.", "Our list of phases has no other structure of this formula, so none was compared.", "A partly filled 5f shell has several states in r²SCAN, and a calculation can end in one that is up to 0.1 eV per atom above the lowest, with another gap and another ranking of the magnetic orders.", "The moments on plutonium are the spins alone, without the orbital moment, which opposes the spin and is usually as large or larger. The real moments on plutonium, and their order, may be quite different, or they may vanish.", "Plutonium has no stable isotope, so this crystal is radioactive.", "Its gap is called direct or indirect in the zone of the magnetic cell, which is twice as large as the crystal's primitive cell and folds its bands. r²SCAN puts the filled 5f levels of plutonium too high and the empty ones too low, so the real gap may be much wider than r²SCAN's, as it was by 1.5 to 2 eV in our tests of three dioxides.", "The calculation leaves out spin–orbit coupling, which is strong on Os, and can change or remove the moments, and with them the order and any gap.", "r²SCAN can choose the wrong magnetic order, or give one to a crystal that really has none."], "caution": "Some of these results are doubtful; see the notes after them.", "structure": {"cell": {"a": 6.454, "b": 6.64, "c": 6.525}, "sites": [["Mg", "4k", 0, 0, 0.2616], ["Pu", "2b", 0.5, 0, 0], ["Os", "2c", 0.5, 0, 0.5], ["O", "4g", 0.1995, 0, 0], ["O", "4h", 0.2179, 0, 0.5], ["O", "8n", 0, 0.3069, 0.2839]], "relaxed_in": "r²SCAN", "before_relaxation": {"source": "a calculated one from the Alexandria database", "space_group": "Cmmm", "cell": {"a": 6.577, "b": 6.865, "c": 6.317}, "sites": [["Mg", "4k", 0, 0, 0.2595], ["Pu", "2b", 0.5, 0, 0], ["Os", "2c", 0.5, 0, 0.5], ["O", "4g", 0.205, 0, 0], ["O", "4h", 0.2206, 0, 0.5], ["O", "8n", 0, 0.3024, 0.2707]]}}, "values": {"formation_energy_eV_per_atom": -2.283, "energy_above_hull_meV_per_atom": 30, "cohesive_energy_eV_per_atom": 5.41, "band_gap_eV": 0.12, "gap_is_direct": false, "least_direct_gap_eV": 0.35, "density_g_per_cm3": 7.26, "volume_Å3_per_atom": 11.65, "magnetic_order": "antiferromagnetic", "kind_of_order_is_decided_in_this_method": true, "net_moment_μB_per_formula_unit": 0.0, "dimensions_of_bonding": 3, "is_polar": false, "nearest_neighbours_Å": {"Os–O": 1.82, "Pu–O": 1.94, "Mg–O": 2.04}, "neighbours": {"Mg": "6 O (2 at 2.04, 2 at 2.10 and 2 at 2.14 Å) [MgO₆ octahedron, angles 74 to 101°]", "Pu": "6 O (2 at 1.94 and 4 at 2.25 Å, the nearest two 180° apart) [PuO₆ octahedron, uneven bonds, angles 69 to 111°]", "Os": "6 O (2 at 1.82 and 4 at 1.91 Å) [OsO₆ octahedron, angles 85 to 95°]", "O1": "1 Pu at 1.94 Å and 2 Mg at 2.14 Å", "O2": "1 Os at 1.82 Å and 2 Mg at 2.10 Å", "O3": "1 Os at 1.91 Å, 1 Mg at 2.04 Å and 1 Pu at 2.25 Å"}, "shortest_distances_of_other_pairs_Å": {"Mg–Mg": 3.11, "Pu–Os": 3.26, "Mg–Os": 3.58, "Mg–Pu": 3.65}, "lowest_mixture_of_other_formulas": [{"formula": "OsO4", "space_group": "C2/c", "share_of_atoms": 0.417, "formation_energy_eV_per_atom": -1.023, "structure_is_from": "the Materials Project"}, {"formula": "MgO", "space_group": "Fm-3m", "share_of_atoms": 0.333, "formation_energy_eV_per_atom": -2.973, "structure_is_from": "the Materials Project"}, {"formula": "PuO2", "space_group": "Fm-3m", "share_of_atoms": 0.25, "formation_energy_eV_per_atom": -3.581, "structure_is_from": "the Materials Project"}], "energy_above_that_mixture_meV_per_atom": 30}, "notes_on_the_results": {"notes": ["Through its 6 O, Mg shares edges with 2 Mg, and corners with 4 Pu and 4 Os. Through its 6 O, Pu shares edges with 2 Os, and corners with 8 Mg. Through its 6 O, Os shares edges with 2 Pu, and corners with 8 Mg.", "The formation energy is relative to hcp Mg, distorted δ-Pu (not its usual form, antiferromagnetic in r²SCAN, unlike the real metal), hcp Os and O₂ molecules.", "In its magnetic order, a distortion shifts atoms by up to 0.01 Å, which is averaged out in the structure that is given.", "Its bands and formation energy have no values with spin–orbit coupling, since the run with it ended with other moments than the run without, which may or may not be the coupling's doing. In r²SCAN their gaps are 0.24 eV with it and 0.12 eV without it, on their own k-mesh."]}, "run_times": {"relaxation_and_ground_state": ["The learned potential PET-OMat, first guess at the structure, which DFT may not use (12 atoms): 7 s on 4 vCPUs (Intel Xeon).", "r²SCAN single point, 7 runs (12 atoms): from 33 s (192 k-points, light settings) to 74 s (192 k-points, spin-polarised, light settings) on 4 vCPUs (Intel Xeon), summing to 6.2 min.", "r²SCAN single point, 25 runs (spin-polarised): from 20 s (24 atoms, 96 k-points, light settings) to 4.3 min (24 atoms, 128 k-points) on 16 vCPUs (Intel Xeon), summing to 37 min.", "r²SCAN relaxation, 11 runs: from 37 s (12 atoms, 150 k-points, spin-polarised, 8 steps) to 11 min (24 atoms, 80 k-points, spin-polarised, 9 steps) on 16 vCPUs (Intel Xeon), summing to 41 min.", "r²SCAN single point with band energies, 4 runs (24 atoms, spin-polarised): from 41 s (54 k-points, bands at 14 k-points) to 2.8 min (320 k-points, bands at 162 k-points) on 16 vCPUs (Intel Xeon), summing to 6.9 min.", "r²SCAN+SOC single point with band energies, 2 runs (24 atoms, 54 k-points): 11 min (bands at 14 k-points) and 23 min (with a search for the band edges over many further k-points) on 16 vCPUs (Intel Xeon).", "Together these used 32 vCPU-hours."]}}